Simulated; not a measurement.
{"formula": "Rb3TlTh2S6", "space_group": "C2/m", "property": "Bader charges", "method": {"name": "r²SCAN+rVV10, with Bader's analysis of the density", "program": "our DFT code", "known_error": "In our tests on over 100 crystals, our DFT code's and VASP's mean charges of an element differed by 0.01 e in the median, and by about 0.3 e at most, in perchlorates, where our DFT code's match a calculation with all the electrons."}, "notes": ["Sites are numbered by element in the order of the structure's list, and are given only where an element's atoms differ by 0.05 e or more.", "A Bader charge is not an oxidation state: in a salt it's usually smaller, and in an alloy it also counts how the atoms share the space.", "Our own script averages the atoms' charges, and gives any maximum of the density on a bond between two like atoms of a non-metal or metalloid to those atoms.", "The values leave out spin–orbit coupling.", "The remaining notes are on the crystal's structure and ground state.", "The gap in r²SCAN+rVV10 is typically 20 to 30% too narrow, by our tests."], "values": {"mean_charges_e": {"Rb": 0.81, "Tl": 0.55, "Th": 2.35, "S": -1.28}, "charges_of_unlike_sites_e": {"S1": -1.29, "S2": -1.32, "S3": -1.22}, "mean_basin_volumes_Å3": {"Rb": 28.6, "Tl": 31.3, "Th": 21.6, "S": 34.2}}, "structure": {"cell": {"a": 19.424, "b": 4.252, "c": 9.165, "beta": 104.87}, "sites": [["Rb", "2a", 0, 0, 0], ["Rb", "4i", 0.3491, 0, 0.6647], ["Tl", "2c", 0, 0, 0.5], ["Th", "4i", 0.3332, 0, 0.1702], ["S", "4i", 0.1753, 0, 0.6361], ["S", "4i", 0.1791, 0, 0.0488], ["S", "4i", 0.4728, 0, 0.2393]], "relaxed_in": "r²SCAN+rVV10", "starting_structure": "a calculated one from the Alexandria database"}, "ground_state": {"method": "r²SCAN+rVV10", "program": "our DFT code", "energy_above_hull_meV_per_atom": 31, "magnetic_order": "none"}, "run_times": {"this_property": ["Our DFT code, r²SCAN+rVV10 single point with Bader charges (12 atoms, 108 k-points): 14 s on 16 vCPUs (Intel Xeon)."]}}